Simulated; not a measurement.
{"title": "Selective deposition: binding and first reactions of SiPh(OMe)₃ [trimethoxy(phenyl)silane] on amorphous Si₃N₄ with 4.3 NH₂ and 4.3 NH per nm²", "notation": "A star marks what is bound to the surface. Ph is phenyl and OMe is methoxo.", "series": [{"series": "Selective deposition: SiPh(OMe)₃ [trimethoxy(phenyl)silane] on each surface", "what_changes": "the surface"}, {"series": "Selective deposition: each inhibitor on amorphous Si₃N₄ with 4.3 NH₂ and 4.3 NH per nm²", "what_changes": "the inhibitor"}], "method": {"slab": "The slab was cut from a glass that learned NEP potentials quenched from the melt, and that r²SCAN+rVV10 relaxed to zero stress. Its lower part is held, and the cut bonds there are capped with H. The learned PET-MAD-S 1.6 annealed both the glass and the slab's top, and r²SCAN+rVV10 then chose among several forms. For this record DFT relaxed all but the 39 held atoms of the slab's 105 (Si₃₁N₄₆H₂₈), in a periodic cell of 10.73 by 10.87 Å at 87° (1.16 nm²) that is 32.5 Å high.", "dft": "Plane-wave PAW DFT, with a cutoff of 540 eV (around which the plane waves fade out), the Γ point alone, Gaussian smearing of 0.01 eV and a dipole correction. Each gas is one molecule in a box, at the same cutoff. Structures were converged on r²SCAN+rVV10's own forces, to 0.03 eV/Å unless a doubt says otherwise, by our optimiser, in which a learned potential only chooses the next point. Each energy is then a single point with a search for lower electronic states, magnetic ones included. The values in HSE06-D3(BJ), optB88-vdW, rev-vdW-DF2 and ωB97M-V are such single points on r²SCAN+rVV10's structures, and not those methods' own minima or saddles.", "search_for_poses": "Poses of the whole molecule were proposed by the learned potential PET-MAD-S 1.6.0 and another learned potential, from 240 starts and by brief heating. DFT relaxed 7 of the lowest. The bound state is the lowest that stayed whole, of those and of the reactions' own starts, and a lower one may exist.", "search_for_reactions": "The sorts of reaction were chosen by rule, from the molecule's groups and the face's sites. Each was searched with the potential PET-MAD (PET-MAD-S 1.6, learned from r²SCAN without spin), with D3(BJ) added, from many docked starts at a few sites of each kind and from the lowest poses, by climbing from half-made bonds and by driving them. A second search with a learned potential proposed further paths. DFT followed the likeliest paths of the likeliest sorts, going by their tops and by how firmly their products are held. A product is its own path's, and a lower one may lie at another site. A saddle has a negative curvature in DFT, and was followed down on both sides. No barrier was searched for between the gas, the bound state and a path's own start, unless its outcome or doubts say so. A lower path, or another reaction altogether, may exist.", "warnings": "The optimiser's points go through the program's interface for dynamics, which can warn of a trajectory's energy whenever the search jumps to an unrelated structure. A real change of electronic state at a given structure shows against its single point, and is then listed as a doubt.", "states": "All of these are r²SCAN+rVV10's, unless a key names another method. An atom's number is its place in the cell, and a bonded neighbour is any atom within about 1.3 times the sum of the covalent radii, which at a saddle can be a mere contact. Energies count from the surface before the step, with any arriving gas far away. An imaginary wavenumber is from DFT's curvature along a direction that the optimiser's model gave, so its size is a lower limit. A slab's gap and edges are those of the whole thin slab at its k-points, surface states and underside included, so they aren't the material's own. Where a molecule has no bound empty level, its LUMO is a state of its box. The dipole is the whole cell's, and is positive where its positive end is on top. Lists of vibrations hold the other atoms still, and so can give a smaller imaginary one. Positions are those of the molecule and the atoms that hold it, with the vacuum along +z."}, "known_errors": ["This method's transition states missed our check against measurements: r²SCAN+rVV10 put 18 of 19, mostly of small molecules on silicon and metals, lower against the gas than experiments do, and was off by 0.38 eV on average (76% of their mean size, or 3.7 decades in a rate at 250 °C), and rev-vdW-DF2 by 0.30 eV (59%). A second check judged r²SCAN+rVV10's mean errors by pass marks that we fixed beforehand. Its measurements are mostly of small molecules, and its desorptions mostly of weakly bound ones, near 200 K. The 55 free-energy barriers to desorption from metals were 22% off, mostly too high, which passes, but is no better than guessing one value for all (rev-vdW-DF2 was 30% off, mostly too low, and misses). Without Au and Ag r²SCAN+rVV10's error is 32%, which would miss. The 31 on bare oxides and graphite were 18% off, which passes (rev-vdW-DF2 was 29% off, and misses). The 20 prefactors of desorption were 1.5 decades off, mostly too high, which only just passes, but is no better than guessing one value for all. The 16 free-energy barriers to a first reaction on metals were 26% off, mostly too low, which misses (rev-vdW-DF2 was 26% off, mostly too low, and misses). The 14 free-energy barriers to a layer's decomposition on metals were 51% off, mostly too high, which misses, and is no better than guessing one value for all (rev-vdW-DF2 was 50% off, and misses). The worst was four times too high, in a perfect layer that left its fragments no free site, and 3 more layers gave no value. The 10 chances that a precursor reacts at a collision were 4.2 decades off, too high in 8, which misses, and is no better than guessing one value for all (rev-vdW-DF2 was 4.0 decades off, too high in 8, and misses). About half of those references are our estimates from the dose that saturates a face, whereas the calculation is for its best site. The 12 chances that H₂ or CH₄ reacts at a collision with a metal were 1.6 decades off, too high in 12, which passes (rev-vdW-DF2 was 1.0 decades off, too high in 10, and passes). The 43 full layers' densities were 27% off, which misses. On metals the outcome was right for 42 of 43 molecules that react on heating, and 18 of 27 that leave whole, which misses. Another 5 of its slowest cases hadn't ended. No rate was checked for a precursor of Mo, Ru or Hf, on a native oxide, or for any precursor on a layer.", "In r²SCAN+rVV10, 39 bound states moved by 0.02 eV on average (1% of the binding), and by 0.2 eV at most. The tops of 34 fastest reactions moved by 0.11 eV (11% of the barrier): four were lower by 0.1 to 0.5 eV, and three were higher, the worst by 0.8 and 1.2 eV. Once a slower reaction's top fell by 0.5 eV, which made it the fastest. Both searches share their potentials and their rules for sites, so they can miss the same path.", "Outside the rates, energies are electronic ones, extrapolated to no smearing, with no zero-point, thermal or entropy terms and no spin–orbit coupling. They hold for this slab and coverage, and the slab's size wasn't varied for this case.", "The face is one ideal slab, without steps, defects or impurities other than any that its description names, and it carries one such molecule in each cell.", "These are calculated steps on ideal slabs, and no forecast of whether or where a film grows, even where the methods agree. A rule that we built on such steps called 22 of 50 published cases of selective deposition rightly (44%), where always saying “no selectivity” gets 25.", "The Si₃N₄ slab isn't in its lowest form. The values here count from the slab as it was prepared, unless they say otherwise."], "doubts": ["This is one patch of 1.2 nm² of one glass, whose sites differ from each other and from other patches'. Its top has tetrahedra that share an edge, which may be unusually reactive."], "binding": {"reference": "The binding counts from another form of the surface, 0.02 eV below the prepared one in r²SCAN+rVV10, which was met in this search, so that the surface's own rearrangement isn't taken for binding. “The surface alone” below is that form, whose levels and dipole can differ from the prepared one's.", "value": {"quantity": "adsorption energy, which is negative where it binds. With its sign turned it's the barrier to desorption, if none lies in the way of adsorption", "eV": {"r²SCAN+rVV10": -0.99, "HSE06-D3(BJ)": -1.11, "optB88-vdW": -1.19, "rev-vdW-DF2": -0.9, "ωB97M-V": -1.09}, "agreement": "The slab's 5 methods with dispersion agree on the sign, and span 0.29 eV, or 29% of r²SCAN+rVV10's value."}, "relaxed_poses_above_the_lowest_in_r²SCAN+rVV10_eV": "0.00, 0.01, 0.03, 0.05, 0.08, 0.13, 0.14. These are the relaxations' own energies, before any search for a lower magnetic state.", "held_by": "2 hydrogen bonds between its O and the face's H", "shortest_distances_Å": {"its O to the face's H": 2.16}, "states": {"the surface alone": {"bonded_neighbours_Å": {"H87": "N68 1.01", "H95": "N94 1.01"}, "bader_charges_e": {"H87": 0.41, "H95": 0.39}, "gap_eV": {"r²SCAN+rVV10": 3.91, "HSE06-D3(BJ)": 4.61}, "band_edges_from_the_vacuum_eV": {"r²SCAN+rVV10": {"highest_filled": -4.76, "lowest_empty": -0.85}, "HSE06-D3(BJ)": {"highest_filled": -5.39, "lowest_empty": -0.79}}, "dipole_e_Å": 0.33}, "the free molecule": {"bonded_neighbours_Å": {"Si106": "O124 1.63, O129 1.63, O119 1.64, C112 1.85", "O124": "C123 1.42, Si106 1.63", "O129": "C128 1.42, Si106 1.63"}, "bader_charges_e": {"Si106": 3.23, "O124": -1.42, "O129": -1.41}, "homo_lumo_gap_eV": {"r²SCAN+rVV10": 5.14, "HSE06-D3(BJ)": 5.9}}, "the bound molecule": {"bonded_neighbours_Å": {"H87": "N68 1.01", "H95": "N94 1.01", "Si106": "O129 1.62, O124 1.63, O119 1.64, C112 1.85", "O124": "C123 1.43, Si106 1.63", "O129": "C128 1.44, Si106 1.62"}, "bader_charges_e": {"H87": 0.44, "H95": 0.4, "Si106": 3.24, "O124": -1.42, "O129": -1.43, "sum over the atoms from the gas": -0.01}, "gap_eV": {"r²SCAN+rVV10": 3.12, "HSE06-D3(BJ)": 4.09}, "dipole_e_Å": 0.47}}, "vibrations": {"method": "r²SCAN+rVV10, harmonic, with imaginary wavenumbers written as negative", "moving_atoms": "C9H15O3Si", "zero_point_energy_less_the_reactants_eV": 0.03, "wavenumbers_per_cm": [3436, 3174, 3163, 3155, 3144, 3130, 3129, 3098, 3096, 3078, 3061, 3056, 2995, 2993, 2990, 1627, 1602, 1515, 1505, 1500, 1498, 1497, 1496, 1492, 1478, 1477, 1474, 1458, 1361, 1326, 1211, 1209, 1207, 1194, 1183, 1182, 1181, 1175, 1147, 1112, 1103, 1095, 1083, 1051, 1017, 1016, 1015, 998, 945, 877, 836, 816, 762, 754, 722, 662, 632, 537, 493, 488, 401, 400, 359, 290, 273, 252, 207, 180, 143, 133, 127, 119, 93, 85, 76, 73, 72, 65, 64, 51, 45, 33, 26, 17]}, "positions_Å": "N68 7.24 0.27 12.86; H87 7.67 0.13 13.77; N94 6.23 2.85 13.80; H95 5.61 2.59 14.55; Si106 7.07 1.37 16.92; C107 6.57 4.19 16.95; C108 6.95 5.53 17.01; C109 8.30 5.86 17.15; C110 9.25 4.85 17.26; C111 8.86 3.52 17.21; C112 7.51 3.16 17.05; H113 5.52 3.94 16.82; H114 6.21 6.31 16.94; H115 8.60 6.90 17.19; H116 10.30 5.10 17.37; H117 9.61 2.74 17.28; C118 6.64 0.91 19.51; O119 7.32 0.56 18.32; H120 6.93 0.20 20.29; H121 6.92 1.92 19.84; H122 5.56 0.87 19.38; C123 4.90 0.12 15.98; O124 5.50 1.32 16.47; H125 4.61 -0.53 16.81; H126 5.59 -0.43 15.33; H127 4.02 0.39 15.39; C128 8.81 -0.55 15.96; O129 8.04 0.65 15.83; H130 9.75 -0.41 15.44; H131 9.00 -0.77 17.02; H132 8.26 -1.38 15.51"}, "reactions": [{"sort": "exchange of its OMe with the face's N–H", "equation": "N–H* + SiPh(OMe)₃ → N–SiPh(OMe)₂* + MeOH", "reacting_bonds": {"where_the_path's_search_began": "at an NH bonded to two Si, with that group's own hydrogen", "bonds_to_form": ["H90–O124", "Si106–N72"], "bonds_to_break": ["N72–H90", "Si106–O124"]}, "outcome": "One saddle was found on the path. At the path's start the molecule had already made a five-fold adduct with the face. Driven back in DFT, that crossed a saddle at about -0.34 eV in r²SCAN+rVV10, which isn't clearly above the rest of the path.", "reference": "Its energies count from the prepared surface, unlike the binding's. A barrier from the bound molecule, and the rates, take each state from its own form of the surface, and the plain difference of the two states' energies is 0.02 eV larger.", "values": [{"quantity": "barrier, from the bound molecule to the highest saddle", "eV": {"r²SCAN+rVV10": 1.32, "HSE06-D3(BJ)": 1.33, "optB88-vdW": 1.38, "rev-vdW-DF2": 1.3, "ωB97M-V": 1.45}, "agreement": "The slab's 5 methods with dispersion span 0.15 eV, or 11% of r²SCAN+rVV10's value."}, {"quantity": "energy of the highest saddle, from the reactants apart", "eV": {"r²SCAN+rVV10": 0.33, "HSE06-D3(BJ)": 0.22, "optB88-vdW": 0.19, "rev-vdW-DF2": 0.4, "ωB97M-V": 0.36}, "agreement": "The slab's 5 methods with dispersion agree on the sign, and span 0.21 eV, or 64% of r²SCAN+rVV10's value."}, {"quantity": "reaction energy with all the products on the surface, from the reactants apart", "eV": {"r²SCAN+rVV10": -0.64, "HSE06-D3(BJ)": -0.81, "optB88-vdW": -0.77, "rev-vdW-DF2": -0.49, "ωB97M-V": -0.77}, "agreement": "The slab's 5 methods with dispersion agree on the sign, and span 0.32 eV, or 50% of r²SCAN+rVV10's value."}, {"quantity": "reaction energy with the by-product in the gas, from the reactants apart", "eV": {"r²SCAN+rVV10": -0.4, "HSE06-D3(BJ)": -0.62, "optB88-vdW": -0.5, "rev-vdW-DF2": -0.33, "ωB97M-V": -0.5}, "agreement": "The slab's 5 methods with dispersion agree on the sign, and span 0.29 eV, or 72% of r²SCAN+rVV10's value."}, {"quantity": "desorption energy of the by-product, which includes the surface's relaxation afterwards, with no barrier searched for", "eV": {"r²SCAN+rVV10": 0.24, "HSE06-D3(BJ)": 0.19, "optB88-vdW": 0.27, "rev-vdW-DF2": 0.17, "ωB97M-V": 0.26}, "agreement": "The slab's 5 methods with dispersion agree on the sign, and span 0.10 eV, or 42% of r²SCAN+rVV10's value."}], "states": [{"state": "the path's start", "is": "a minimum", "energy_eV": -0.25, "lengths_Å": {"H90–O124": 2.04, "Si106–N72": 1.88, "N72–H90": 1.03, "Si106–O124": 1.76}, "bonded_neighbours_Å": {"N72": "H90 1.03, Si69 1.83, Si59 1.83, Si106 1.88", "H90": "N72 1.03", "Si106": "O119 1.68, O129 1.76, O124 1.76, N72 1.88, C112 1.89", "O124": "C123 1.41, Si106 1.76"}, "bader_charges_e": {"N72": -2.04, "H90": 0.45, "Si106": 3.22, "O124": -1.38, "sum over the atoms from the gas": -0.07}, "gap_eV": {"r²SCAN+rVV10": 4.05, "HSE06-D3(BJ)": 4.93}, "dipole_e_Å": -0.1}, {"state": "the saddle", "is": "a saddle", "energy_eV": 0.33, "lengths_Å": {"H90–O124": 1.26, "Si106–N72": 1.8, "N72–H90": 1.24, "Si106–O124": 2.07}, "angles_deg": {"N72–H90–O124": 130, "Si106–O124–H90": 70, "H90–N72–Si106": 81, "O124–Si106–N72": 72}, "imaginary_wavenumber_per_cm": 1090, "bonded_neighbours_Å": {"N72": "H90 1.24, Si106 1.80, Si69 1.80, Si59 1.81", "H90": "N72 1.24", "Si106": "O119 1.64, O129 1.71, O124 2.07, N72 1.80, C112 1.87", "O124": "C123 1.41, Si106 2.07"}, "bader_charges_e": {"N72": -2.24, "H90": 0.55, "Si106": 3.2, "O124": -1.27}, "gap_eV": {"r²SCAN+rVV10": 4.01, "HSE06-D3(BJ)": 4.82}, "dipole_e_Å": 0.17}, {"state": "the path's end", "is": "a minimum", "energy_eV": -0.64, "lengths_Å": {"H90–O124": 0.97, "Si106–N72": 1.69, "N72–H90": 2.48, "Si106–O124": 3.1}, "bonded_neighbours_Å": {"N72": "Si106 1.69, Si69 1.76, Si59 1.78", "H90": "O124 0.97", "Si106": "O119 1.63, O129 1.67, N72 1.69, C112 1.86", "O124": "H90 0.97, C123 1.41"}, "bader_charges_e": {"N72": -2.38, "H90": 0.59, "Si106": 3.21, "O124": -1.16}, "gap_eV": {"r²SCAN+rVV10": 3.56, "HSE06-D3(BJ)": 4.53}, "dipole_e_Å": 0.38}, {"state": "the surface after the step", "is": "a minimum", "lengths_Å": {"Si106–N72": 1.69}, "bonded_neighbours_Å": {"N72": "Si106 1.69, Si69 1.76, Si59 1.78", "Si106": "O119 1.64, O129 1.66, N72 1.69, C112 1.86"}, "bader_charges_e": {"N72": -2.39, "Si106": 3.21}, "gap_eV": {"r²SCAN+rVV10": 3.43, "HSE06-D3(BJ)": 4.4}, "band_edges_from_the_vacuum_eV": {"r²SCAN+rVV10": {"highest_filled": -4.67, "lowest_empty": -1.24}, "HSE06-D3(BJ)": {"highest_filled": -5.3, "lowest_empty": -0.9}}, "dipole_e_Å": 0.38}, {"state": "the leaving gas", "is": "a molecule of CH₄O", "lengths_Å": {"H90–O124": 0.96}, "bonded_neighbours_Å": {"H90": "O124 0.96", "O124": "H90 0.96, C123 1.42"}, "bader_charges_e": {"H90": 0.56, "O124": -1.11}, "homo_lumo_gap_eV": {"r²SCAN+rVV10": 6.42, "HSE06-D3(BJ)": 7.07}}], "vibrations_at_its_top": {"method": "r²SCAN+rVV10, harmonic, with imaginary wavenumbers written as negative", "moving_atoms": "C9H15NO3Si", "zero_point_energy_less_the_reactants_eV": -0.09, "wavenumbers_per_cm": [3173, 3157, 3144, 3133, 3127, 3082, 3070, 3030, 3029, 3027, 3025, 3001, 2966, 2961, 1814, 1622, 1601, 1517, 1507, 1501, 1491, 1488, 1487, 1482, 1475, 1472, 1465, 1454, 1365, 1321, 1280, 1214, 1203, 1198, 1180, 1180, 1179, 1175, 1170, 1144, 1135, 1109, 1095, 1074, 1050, 1018, 1011, 997, 937, 930, 883, 772, 764, 726, 717, 668, 639, 633, 545, 517, 508, 420, 405, 402, 309, 298, 288, 262, 252, 238, 211, 195, 184, 176, 159, 137, 122, 109, 106, 90, 77, 72, 62, 55, 48, 29, -1077]}, "positions_Å": {"the saddle": "Si59 -0.10 8.54 12.38; Si69 2.14 9.36 12.82; N72 0.88 8.66 13.89; H90 1.49 7.77 14.52; Si106 0.46 9.15 15.57; C107 -1.01 6.72 15.89; C108 -1.80 5.80 16.57; C109 -2.15 6.03 17.89; C110 -1.71 7.18 18.53; C111 -0.93 8.11 17.84; C112 -0.58 7.90 16.50; H113 -0.72 6.49 14.86; H114 -2.12 4.89 16.07; H115 -2.76 5.31 18.43; H116 -1.97 7.37 19.57; H117 -0.59 9.00 18.35; C118 2.65 10.15 16.97; O119 1.33 10.22 16.47; H120 2.84 11.08 17.52; H121 2.79 9.31 17.65; H122 3.37 10.07 16.15; C123 2.24 6.75 16.59; O124 2.02 7.79 15.66; H125 1.43 6.01 16.59; H126 2.30 7.16 17.61; H127 3.19 6.25 16.38; C128 -1.51 10.93 16.12; O129 -0.74 10.28 15.12; H130 -0.88 11.46 16.84; H131 -2.18 11.65 15.64; H132 -2.14 10.22 16.66", "the surface after the step": "Si59 -0.09 8.56 12.38; Si69 2.13 9.36 12.83; N72 0.85 8.75 13.87; Si106 0.36 9.16 15.43; C107 -0.87 6.60 15.81; C108 -1.45 5.59 16.57; C109 -1.49 5.69 17.96; C110 -0.95 6.81 18.58; C111 -0.37 7.82 17.82; C112 -0.33 7.74 16.42; H113 -0.82 6.48 14.73; H114 -1.87 4.72 16.07; H115 -1.95 4.91 18.55; H116 -0.96 6.89 19.66; H117 0.05 8.68 18.31; C118 2.81 9.16 16.53; O119 1.57 9.83 16.32; H120 3.35 9.68 17.32; H121 2.65 8.12 16.84; H122 3.42 9.18 15.62; C128 -1.52 10.81 16.46; O129 -0.79 10.35 15.33; H130 -0.86 11.27 17.21; H131 -2.24 11.56 16.12; H132 -2.07 9.99 16.94"}}], "rates": {"about": "Rates are by transition-state theory, from each named method's energies on r²SCAN+rVV10's structures, with a value for each temperature. The spread is the range of the methods' logarithms. rev-vdW-DF2 and optB88-vdW are close kin, so their agreement shows little. Gases are ideal, with their translation, rigid rotation, symmetry number and spin. Calculated vibrations are r²SCAN+rVV10's harmonic ones, of the whole molecule and of the surface's light atoms that it engages. A small imaginary one counts as real, and any under 50 cm⁻¹ is raised to that. Every site is taken to cover 0.2 nm², to match the calculated one, to ignore its neighbours and to trap each molecule that strikes it while it's empty. Desorption follows from that by detailed balance. “At once” marks a constant over kT/h, about 10¹³ s⁻¹, where this theory fails and no spread is given. A reaction's rate is how fast an unreacted site is converted for good, if that were its only reaction. A product can fall back until its by-product leaves, or until a further step uses it up, which is assumed to take a second. Only the time that a site spends unreacted is counted, so a rate can exceed that step's. The rate includes the wait for a molecule, so it can't exceed the collisions, and methods that all reach that limit may still differ on the barrier. Tunnelling, other conformers and a weakly bound molecule's free gliding are left out, so the spread isn't the whole error. These are single steps on an ideal face, and not rates of growth.", "celsius": [150, 250, 350, 450], "gas_pressure_Pa": 10, "log10_collisions_with_a_site_per_second": [4.3, 4.2, 4.2, 4.1], "the_whole_molecule": {"vibrations": "calculated", "entropy_of_adsorption_J_per_mol_K_at_250_C_and_1_bar": -201, "desorption": {"log10_prefactor_per_second_at_250_C": 18.5, "arrhenius_activation_energy_eV_at_250_C": {"r²SCAN+rVV10": 0.88, "rev-vdW-DF2": 0.79, "optB88-vdW": 1.08, "HSE06-D3(BJ)": 1.0, "ωB97M-V": 0.98}, "log10_rate_constant_per_second": {"r²SCAN+rVV10": [8.0, 10.1, 11.4, 12.4], "rev-vdW-DF2": [9.1, 11.0, 12.2, 13.0], "optB88-vdW": [5.6, 8.1, 9.8, 10.9], "HSE06-D3(BJ)": [6.6, 8.9, 10.4, 11.5], "ωB97M-V": [6.8, 9.1, 10.6, 11.6], "spread": [3.5, 2.9, 2.4, 2.1]}}, "log10_share_of_sites_taken_if_it_did_not_react": {"r²SCAN+rVV10": [-3.8, -5.9, -7.2, -8.2], "rev-vdW-DF2": [-4.9, -6.7, -8.0, -8.9], "optB88-vdW": [-1.4, -3.9, -5.6, -6.8], "HSE06-D3(BJ)": [-2.3, -4.7, -6.2, -7.3], "ωB97M-V": [-2.5, -4.9, -6.4, -7.5], "spread": [3.5, 2.8, 2.4, 2.1]}}, "reactions": [{"equation": "N–H* + SiPh(OMe)₃ → N–SiPh(OMe)₂* + MeOH", "vibrations": "calculated", "over_its_transition_state_from_the_bound_molecule": {"log10_prefactor_per_second_at_250_C": 10.9, "arrhenius_activation_energy_eV_at_250_C": {"r²SCAN+rVV10": 1.19, "rev-vdW-DF2": 1.17, "optB88-vdW": 1.26, "HSE06-D3(BJ)": 1.2, "ωB97M-V": 1.32}, "log10_rate_constant_per_second": {"r²SCAN+rVV10": [-3.3, -0.6, 1.2, 2.6], "rev-vdW-DF2": [-3.1, -0.5, 1.4, 2.7], "optB88-vdW": [-4.1, -1.3, 0.7, 2.1], "HSE06-D3(BJ)": [-3.5, -0.7, 1.1, 2.5], "ωB97M-V": [-4.9, -1.9, 0.2, 1.6], "spread": [1.8, 1.4, 1.2, 1.1]}}, "log10_reverse_rate_constant_per_second": {"r²SCAN+rVV10": [1.6, 3.5, 4.8, 5.8], "rev-vdW-DF2": [2.5, 4.2, 5.4, 6.3], "optB88-vdW": [1.7, 3.6, 4.9, 5.8], "HSE06-D3(BJ)": [0.9, 2.9, 4.3, 5.3], "ωB97M-V": [-0.2, 2.1, 3.6, 4.7], "spread": [2.7, 2.1, 1.8, 1.6]}, "desorption_of_its_by_product": "at once", "log10_chance_that_a_colliding_molecule_reacts_before_it_leaves": {"r²SCAN+rVV10": [-11.4, -10.7, -10.2, -9.8], "rev-vdW-DF2": [-12.3, -11.4, -10.8, -10.3], "optB88-vdW": [-9.8, -9.4, -9.1, -8.8], "HSE06-D3(BJ)": [-10.0, -9.6, -9.3, -9.0], "ωB97M-V": [-11.7, -11.0, -10.4, -10.0], "spread": [2.5, 2.0, 1.7, 1.5]}, "log10_rate_per_site_per_second": {"r²SCAN+rVV10": [-7.1, -6.5, -6.0, -5.7], "rev-vdW-DF2": [-8.0, -7.2, -6.6, -6.2], "optB88-vdW": [-5.5, -5.2, -4.9, -4.7], "HSE06-D3(BJ)": [-5.8, -5.4, -5.1, -4.9], "ωB97M-V": [-7.4, -6.7, -6.2, -5.8], "spread": [2.5, 2.0, 1.7, 1.5]}}]}, "run_times": ["placing of the adsorbate's starts, by geometry alone: 7 s on 4 vCPUs (Intel Xeon).", "relaxations with a learned potential, and not DFT, 2 runs (132 atoms): 2 to 41 s each on one shared H100.", "anneals by molecular dynamics, and relaxations with a learned potential, and not DFT, 2 runs (126 to 132 atoms): 33 to 77 s each on one shared H100.", "search for poses with the learned potential PET-MAD-S 1.6.0 and D3 (132 atoms): 1,921 s on 16 vCPUs (AMD EPYC).", "r²SCAN+rVV10 relaxation, with the learned potential PET-MAD choosing the steps, 12 runs (105 to 132 atoms): 35 to 166 s each on 16 vCPUs (AMD EPYC, Intel Xeon).", "r²SCAN+rVV10 single point, with a search for lower electronic states, 9 runs (105 to 132 atoms): 45 to 168 s each on 16 vCPUs (AMD EPYC, Intel Xeon).", "r²SCAN+rVV10 relaxation of a molecule in the DFT code, with the learned potential PET-MAD choosing the steps (27 atoms): 62 s on 16 vCPUs (AMD EPYC).", "r²SCAN+rVV10 single point of a molecule in the DFT code, with a search for lower electronic states (27 atoms): 47 s on 16 vCPUs (AMD EPYC).", "search for the step's paths with the learned potential PET-MAD and D3(BJ) (132 atoms): 5,327 s on 32 vCPUs (AMD EPYC).", "first guesses at the step's saddles with the learned potential PET-MAD and D3(BJ) (132 atoms): 549 s on 16 vCPUs (AMD EPYC).", "searches for saddles and their ends with a learned potential, and not DFT, 3 runs (132 atoms): 57 to 535 s each on one shared H100.", "turning groups about their bonds, with no energies: 3 s on 4 vCPUs (Intel Xeon).", "checks of the proposed structures with the learned potential PET-MAD and D3(BJ) (132 atoms): 1,872 s on 8 vCPUs (Intel Xeon).", "r²SCAN+rVV10 search for saddles and their ends in the DFT code, with the learned potential PET-MAD choosing the steps (132 atoms): 6,397 s on 32 vCPUs (Intel Xeon).", "r²SCAN+rVV10 relaxation of a molecule in the DFT code, with the learned potential PET-MAD choosing the steps (6 atoms): 126 s on 8 vCPUs (Intel Xeon).", "r²SCAN+rVV10 single point of a molecule in the DFT code, with a search for lower electronic states (6 atoms): 28 s on 8 vCPUs (AMD EPYC).", "rev-vdW-DF2 single point of a molecule in the DFT code, with a search for lower electronic states (27 atoms): 28 s on 16 vCPUs (AMD EPYC).", "optB88-vdW single point of a molecule in the DFT code, with a search for lower electronic states (27 atoms): 27 s on 16 vCPUs (AMD EPYC).", "HSE06-D3(BJ) single point of a molecule in the DFT code, with a search for lower electronic states (27 atoms): 110 s on 16 vCPUs (Intel Xeon).", "ωB97M-V single point of a molecule in the DFT code, with a search for lower electronic states (27 atoms): 29 s on one H100.", "rev-vdW-DF2 single point of a molecule in the DFT code, with a search for lower electronic states (6 atoms): 21 s on 8 vCPUs (Intel Xeon).", "optB88-vdW single point of a molecule in the DFT code, with a search for lower electronic states (6 atoms): 82 s on 8 vCPUs (Intel Xeon).", "HSE06-D3(BJ) single point of a molecule in the DFT code, with a search for lower electronic states (6 atoms): 82 s on 8 vCPUs (Intel Xeon).", "ωB97M-V single point of a molecule in the DFT code, with a search for lower electronic states (6 atoms): 61 s on 8 vCPUs (Intel Xeon).", "rev-vdW-DF2 single point, with a search for lower electronic states, 3 runs (105 to 132 atoms): 30 to 55 s each on 16 vCPUs (AMD EPYC, Intel Xeon).", "optB88-vdW single point, with a search for lower electronic states, 3 runs (105 to 132 atoms): 34 to 59 s each on 16 vCPUs (AMD EPYC, Intel Xeon).", "HSE06-D3(BJ) single point, with a search for lower electronic states (105 atoms): 18 s on one H200.", "ωB97M-V single point, with a search for lower electronic states (105 atoms): 25 s on one H200.", "rev-vdW-DF2 single points on 4 structures in the DFT code, with a search for lower electronic states (132 atoms): 481 s on 16 vCPUs (Intel Xeon).", "optB88-vdW single points on 4 structures in the DFT code, with a search for lower electronic states (132 atoms): 162 s on 16 vCPUs (AMD EPYC).", "HSE06-D3(BJ) single points on 4 structures in the DFT code, with a search for lower electronic states (132 atoms): 1,701 s on 16 vCPUs (Intel Xeon).", "ωB97M-V single points on 4 structures in the DFT code, with a search for lower electronic states (132 atoms): 3,679 s on 16 vCPUs (Intel Xeon).", "r²SCAN+rVV10 force constants by finite differences in the DFT code, 20 runs (27 to 132 atoms): 155 to 1,821 s each on 16 vCPUs (AMD EPYC, Intel Xeon).", "HSE06-D3(BJ) single point, with a search for lower electronic states, 2 runs (105 to 132 atoms): 302 to 435 s each on 16 vCPUs (Intel Xeon).", "ωB97M-V single point, with a search for lower electronic states, 2 runs (105 to 132 atoms): 440 to 515 s each on 16 vCPUs (AMD EPYC).", "r²SCAN+rVV10 force constants by finite differences in the DFT code (6 atoms): 208 s on 8 vCPUs (Intel Xeon).", "r²SCAN+rVV10 search for saddles and their ends in the DFT code, with the learned potential PET-MAD choosing the steps (132 atoms): 2,369 s on 16 vCPUs (Intel Xeon)."]}